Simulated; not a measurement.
{"formula": "CrN", "space_group": "Fm-3m", "property": "the gap in a hybrid made for molecules, with unscreened exchange at long range", "method": {"name": "a long-range corrected hybrid, starting from the crystal as relaxed in r²SCAN", "program": "dft", "settings": {"hybrid": "LC-wPBE"}, "run_in": "LC-ωPBE", "as_run": ["The DFT code calculated the crystal as relaxed in r²SCAN, with no atom moved and in its magnetic order, in LC-ωPBE, which has no exact exchange at short range and 100% at long range, on PBE."], "in_general": "CAM-B3LYP (Yanai et al., 2004) and LC-ωPBE (Vydrov and Scuseria, 2006) lack a crystal's screening. Spin–orbit coupling and zero-point motion are left out. Allowing for those, in our tests CAM-B3LYP's gaps were 1 to 3 eV too wide in semiconductors and main-group oxides, and LC-ωPBE's 4 to 5, reaching 5 and 7 with partly filled d shells. CAM-B3LYP was within about 1 eV in alkali halides and alkaline-earth fluorides. The DFT code gives the levels and the moments. Our own scripts find the band edges, taking levels between the k-mesh's points from a like hybrid of shorter range."}, "notes": ["The DFT code calculated the crystal as relaxed in r²SCAN, with no atom moved and in its magnetic order, in LC-ωPBE, which has no exact exchange at short range and 100% at long range, on PBE."], "values": {"band_gap_by_LC-ωPBE_in_eV": 5.95}, "structure": {"cell": {"a": 4.142}, "sites": [["Cr", "4a", 0, 0, 0], ["N", "4b", 0.5, 0.5, 0.5]], "relaxed_in": "r²SCAN", "starting_structure": "a measured one from the Crystallography Open Database"}, "notes_on_the_results": {"notes": ["Band gap (LC-ωPBE): 5.95 eV, indirect. The least direct gap is 6.26 eV. That is in the zone of the magnetic cell, which is 4 times as large as the crystal's primitive cell and folds its bands. r²SCAN's own gap is 0.28 eV, and its least direct gap is 0.65 eV.", "Moments in LC-ωPBE: Cr 2.44 (2.33 before) μB, with a net moment of 0.00 μB per formula unit."]}, "run_times": {"this_calculation": ["LC-ωPBE single point (8 atoms, 108 k-points, spin-polarised): 42 s on 16 vCPUs (Intel Xeon).", "The DFT code, double-range-separated hybrid single point with band energies (8 atoms, 108 k-points, bands at 11 k-points, spin-polarised): 1.9 min on 16 vCPUs (Intel Xeon).", "Together these used 42 vCPU-minutes."]}}